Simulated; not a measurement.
{"formula": "SrY3Zn4", "space_group": "P4/mmm", "property": "plasma frequency and Fermi velocity", "method": {"name": "r²SCAN", "program": "The DFT code and BoltzTraP2 26.3.1", "known_error": "In our tests on 28 metals, its plasma frequencies missed the measured ones by 13% in the median and were mostly too high, most of all in the magnets Fe and FeSn, at 1.7 and 2.6 times the measured."}, "notes": ["BoltzTraP2 interpolated the bands from 1729 irreducible k-points. The sums over the Fermi surface are at 300 K, without spin–orbit coupling. The plasma frequency is Drude's, unscreened. All electrons are taken to have one mean free path λ, which isn't calculated. Correlations that make electrons heavier are left out."], "structure": {"cell": {"a": 5.15, "c": 7.23}, "sites": [["Sr", "1a", 0, 0, 0], ["Y", "1b", 0, 0, 0.5], ["Y", "1c", 0.5, 0.5, 0], ["Y", "1d", 0.5, 0.5, 0.5], ["Zn", "4i", 0, 0.5, 0.2718]], "relaxed_in": "r²SCAN", "starting_structure": "a calculated one from the Alexandria database"}, "values": {"plasma_frequency_eV": 3.92, "rms_fermi_velocity_1e5_m_per_s": 4.36, "resistivity_times_mean_free_path_1e-16_ohm_m2": 14.9, "lowest_plasma_frequency_eV": 3.49, "highest_plasma_frequency_eV": 4.12, "resistivity_times_mean_free_path_along_best_axis_1e-16_ohm_m2": 13.5, "resistivity_times_mean_free_path_along_worst_axis_1e-16_ohm_m2": 18.7}, "ground_state": {"method": "r²SCAN", "program": "dft", "energy_above_hull_meV_per_atom": 68, "magnetic_order": "none"}, "notes_on_the_results": {"notes": ["The plasma frequency is 4.12 eV in the ab plane and 3.49 along c, with a root mean square of 3.92. On their own k-mesh, these sums have 0.74 states per eV and atom at the Fermi level.", "The resistivity times λ is 13.5 × 10⁻¹⁶ Ω m² in the ab plane and 18.7 along c, with a harmonic mean of 14.9."]}, "run_times": {"this_property": ["r²SCAN single point with band energies, 2 runs (8 atoms, 256 k-points): 15 s (bands at 50 k-points) and 16 s (bands at 120 k-points) on 4 vCPUs (AMD EPYC).", "r²SCAN single point with band energies, 8 runs (8 atoms, 256 k-points): from 10 s (bands at 320 k-points) to 14 s (bands at 865 k-points) on 16 vCPUs (AMD EPYC), summing to 93 s.", "BoltzTraP2, band interpolation and Boltzmann transport, 5 runs (8 atoms): from 3 s (7 bands, 50 irreducible k-points) to 20 s (8 bands, 1,729 irreducible k-points) on 4 vCPUs (AMD EPYC), summing to 39 s.", "Together these used 29 vCPU-minutes."]}}